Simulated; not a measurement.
{"film": "amorphous In–Ga oxide (In:Ga = 3:1)", "defect": "one added H", "method": "Plane-wave PAW DFT in VASP 6.6.1, with the potentials In_d, Ga_d_GW, Zn, O and H, at 450 eV, in a periodic amorphous cell of about 72 metal atoms, made self-consistent at the one k-point (¼, ¼, ¼). Each run begins with a rough one in PBEsol, which in a charged cell gives a BRMIX warning, as it starts from neutral atoms. Every run is a single point at a structure that r²SCAN relaxed in our DFT code, in a cell that a learned potential had quenched. A defect's structure is a minimum from a search about one site. It needn't be the lowest there, nor its charge the stable one. The cell has one defect for about 100 O, and a uniform background cancels any charge. Its O are matched to the perfect film's by the least movement, which also names any vacant site, and a distance from the defect is from the nearest of that site and its H. r²SCAN and LAK are meta-GGAs, and HSE06 is a screened hybrid. A shift is a core electron's binding energy, as XPS sees it, less its element's mean in the perfect cell. An initial-state shift has no hole, and is that of the depth of r²SCAN's 1s level, for the metals too. A shift with the hole comes from the cost in total energy of taking an electron from one atom's O 1s, In 3d, Ga 2p or Zn 2p shell and out of the cell, while the valence electrons relax, without spin, and the atoms and the other core electrons are held. That cost less the 1s level's depth is set against its mean over eight O, or two atoms of that metal, drawn at random from the perfect cell, and the difference is added to the initial-state shift. A defect's cell is aligned with the perfect one on the levels of the half of the atoms that lie furthest from the defect. The atoms described are any hydroxyl's O, the nearest metal to any H on metal and, where electrons are trapped, the nearby metal or pair of metals whose spheres gain most s electrons in r²SCAN. Beside an H, those must also match the metals that hold the electrons in our DFT code. If that leaves no O or no metal, the most changed one is added, which is that within 4 Å whose 1s level the defect moves most, up or down. In, Ga and Zn count as bonded to O within 2.65, 2.35 and 2.5 Å, and to H within 2.45, 2.2 and 2.25, and H to O within 1.3.", "film's_making": "The film is modelled by 8 cubic, periodic and stoichiometric cells of 180 atoms, with no surface and no hydrogen of their own. A learned potential cooled each from a melt, at 10 K/ps from 1,900 to 700 K, at no pressure. r²SCAN relaxed the cells to zero pressure, though a cube keeps a shear stress of about 1 GPa, and aged them: it put a vacancy (neutral, and +2) or a proton at each O, or a hydride beside each metal atom, relaxed, undid that and relaxed again, and kept any form that was over 0.04 eV lower with no O–O or metal–metal bond. A wider search can still find lower ones. A sputtered or ALD film isn't made so, and its structure may differ.", "known_errors": "An initial-state shift can have the wrong sign beside a defect: in our first 450 or so defects, r²SCAN's hole added 0.4 to 1.0 eV at a hydroxyl, and took 0.3 to 1.0 eV from a metal with trapped electrons, 0.2 ± 0.1 from a hydride's metal and 0.1 ± 0.2 from an O beside a vacancy. Beside a charged defect that was alone, with no free carriers, the shifts would be roughly 0.2 eV higher for each positive charge and lower for each negative one, which can be 100% of them, and that isn't added. The few drawn atoms leave the zero of the shifts with a hole unsure by about 0.04 eV, or 8% of a shift of 0.5 eV. In five defects' cells, a cutoff of 600 eV or four k-points moved r²SCAN's shifts by at most 0.01 eV, or 2% of their mean size. Between gases, such shifts were within about 5% of those of PySCF with all electrons, though each metal had only two or three gases. No larger cell was tried, and no second code has repeated a film.", "lab_check": "Against hydroxyls' measured O 1s shifts in eight crystalline hydroxides and oxyhydroxides, r²SCAN's were 14% (0.16 eV) off on average, mostly too small, which passes our bar of 25%. LAK's and HSE06's were 12% off. In amorphous InGaZnO₄, ZnGa₂O₄ and ZnAl₂O₄, seven separations of O 1s from a metal's line, less the same in that metal's own oxide, were 92% (0.23 eV) off in r²SCAN, which misses that bar, though the sources themselves scatter by 0.1 to 0.3 eV. The shifts of metal–metal bonds in GaSe and InSe had the right sign and were 33% too small, but are too few for a test. No shift at a vacancy or a hydride was checked.", "series": "XPS shifts: added H atoms in amorphous In–Ga oxide (In:Ga = 3:1)", "cell": {"name": "cell 8, site 176", "atoms_with_no_defect": "In54 Ga18 O108", "side_Å": 13.25, "film's_density_g/cm³": 6.51}, "charge": "+1", "hydrogen_is": "a hydroxyl", "atoms_within_4_Å_of_the_defect_or_described_below,_by_their_numbers_in_this_cell,_xyz_in_Å": "H 180: 0.00 0.00 0.00; O 176: 0.82 -0.38 0.36; O 141: -1.31 1.64 0.24; O 146: -1.90 -0.82 1.21; Ga 66: -0.06 2.20 -1.09; O 151: 0.52 0.86 -2.25; In 14: -0.27 -2.04 1.39; In 32: -0.99 0.94 2.19; In 8: 2.00 -0.58 -1.55; O 118: 1.37 2.64 0.02; O 164: -2.24 -0.42 -2.13; In 6: 2.48 1.42 1.32; In 31: -3.18 -0.23 -0.25; O 73: -0.21 -3.31 -0.48; O 138: -0.14 -0.93 3.25; O 173: 1.07 1.47 2.88; O 147: 0.87 -1.86 -2.97; O 174: 3.62 0.28 -0.09; In 5: -0.67 -0.42 -3.60; O 133: 2.97 -2.15 -0.59; O 97: -1.41 3.08 -2.00; O 172: 3.18 -0.39 2.34", "atoms": [{"line": "O 1s of atom 176", "is": "a hydroxyl's O", "neighbours_(and_how_many_O_each_metal_has)": "In at 2.25 Å (6 O), In at 2.25 Å (6 O), In at 2.63 Å (6 O); H at 0.972 Å", "from_the_defect_Å": 0.97, "in_the_perfect_film": "In at 2.13 Å (6 O), In at 2.21 Å (6 O), In at 2.31 Å (6 O), In at 2.64 Å (7 O)", "moved_from_there_Å": 0.22, "initial-state_shift_in_r²SCAN_eV": 0.87, "of_which_the_change_from_the_perfect_film_eV": 1.28, "shift_with_the_hole_eV": {"r²SCAN": 1.54, "LAK": 1.72, "HSE06": 1.53}}, {"line": "In 3d of atom 6", "is": "the most changed metal within 4 Å", "neighbours": "O at 2.09, 2.10, 2.11, 2.14, 2.19 and 2.63 Å; nearest metal In at 3.22 Å", "from_the_defect_Å": 3.15, "in_the_perfect_film": "O at 2.11, 2.13, 2.14, 2.14, 2.21 and 2.31 Å; nearest metal In at 3.18 Å", "moved_from_there_Å": 0.15, "initial-state_shift_in_r²SCAN_eV": -0.06, "of_which_the_change_from_the_perfect_film_eV": 0.29, "shift_with_the_hole_eV": {"r²SCAN": 0.04, "LAK": 0.04, "HSE06": 0.04}}], "other_atoms_within_4_Å": {"columns": "the atom (and its neighbours), its distance from the defect in Å, its initial-state shift in r²SCAN, and the change in that from the perfect film, in eV", "rows": ["O 141 (In2Ga, was In3Ga) 2.11 0.00 -0.38", "O 146 (In3, was In3Ga) 2.39 -0.60 -0.15", "Ga 66 (4 O) 2.45 0.14 -0.03", "O 151 (In3Ga) 2.47 0.17 0.00", "In 14 (6 O) 2.49 -0.06 0.09", "In 32 (6 O, was 7 O) 2.58 -0.05 -0.18", "In 8 (6 O) 2.60 0.07 0.09", "O 118 (In2Ga) 2.98 0.31 0.04", "O 164 (In4) 3.12 -0.44 -0.05", "In 31 (5 O, was 6 O) 3.20 -0.24 -0.05", "O 73 (In4) 3.35 0.14 0.01", "O 138 (In4) 3.38 0.15 0.01", "O 173 (In3Ga) 3.41 0.22 0.11", "O 147 (In4) 3.61 0.29 0.03", "O 174 (In2Ga2) 3.63 0.17 0.16", "In 5 (6 O) 3.69 0.02 -0.03", "O 133 (In2Ga) 3.72 -0.21 0.04", "O 97 (In3Ga) 3.93 0.13 0.05", "O 172 (In3Ga) 3.97 -0.03 0.18"]}, "initial-state_shifts_in_r²SCAN_of_the_cell's_107_O_other_than_a_hydroxyl's": {"mean_change_from_the_perfect_film_of_the_13_within_4_Å_eV": 0.0, "greatest_eV": {"here": 0.64, "at_the_same_sites_in_the_perfect_film": 0.66}, "number_over_+0.8_eV": {"here": 0, "at_the_same_sites_in_the_perfect_film": 0}}, "rough_addition_to_the_shifts_beside_the_defect_if_it_were_alone,_with_no_background_or_free_carriers,_as_a_point_charge_in_the_film's_calculated_static_permittivity_eV": 0.17, "mean_seconds_for_one_hole_on_16_vCPUs,_with_the_last_two_starting_from_r²SCAN's_orbitals": {"the start in PBEsol": 202, "r²SCAN": 344, "LAK": 563, "HSE06": 2660}, "run_times": ["r²SCAN ground state, with core levels and field gradients, in VASP, 2 runs (180 to 181 atoms): 496 to 634 s each on 16 vCPUs (AMD EPYC).", "single points with a core hole in r²SCAN, then LAK, then HSE06, in VASP, 2 runs (181 atoms): 2,925 to 4,620 s each on 16 vCPUs (AMD EPYC, Intel Xeon).", "LAK ground state, with core levels and field gradients, in VASP (181 atoms): 1,321 s on 16 vCPUs (Intel Xeon).", "HSE06 ground state, with core levels and field gradients, in VASP (181 atoms): 3,534 s on 16 vCPUs (AMD EPYC)."]}